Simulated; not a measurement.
{"formula": "Zr9S2", "space_group": "I4_1/amd", "property": "vacancy", "of": {"defect": "S vacancy", "charge": 0}, "method": {"name": "r²SCAN supercell, relaxed in a fixed cell", "program": "dft", "known_error": "In 25 pure metals the vacancy's energy was 0.3 eV from the measured one on average and up to 1.1 eV off; no alloy or metallic compound was checked, and of magnetic compounds only two oxides, whose O vacancies were 0.3 and 0.9 eV too high."}, "notes": ["It is in a supercell of 88 atoms that repeats every 9.8 Å.", "In the compound the chemical potential of S is at most its element's, and wherever it is lower, the vacancy costs less by as much."], "structure": {"origin_choice": 2, "cell": {"a": 9.814, "c": 19.215}, "sites": [["Zr", "8e", 0, 0.25, 0.0089], ["Zr", "16f", 0.1785, 0, 0], ["Zr", "16h", 0, 0.03, 0.8572], ["Zr", "16h", 0, 0.0782, 0.5702], ["Zr", "16h", 0, 0.1039, 0.3009], ["S", "16g", 0.2721, 0.5221, 0.875]], "relaxed_in": "r²SCAN", "starting_structure": "a measured one from the Crystallography Open Database"}, "values": {"formation_energy_with_its_atom_put_in_its_element_eV": 4.91, "the_same_with_no_atom_moved_eV": 5.1, "element_as": "orthorhombic S₈ (space group Fddd)", "change_of_net_moment_muB": 0.0}, "ground_state": {"method": "r²SCAN", "program": "dft", "energy_above_hull_meV_per_atom": 0, "magnetic_order": "none"}, "notes_on_the_results": {"notes": ["Relaxing moves the nearest atoms: 8 Zr by between 0.23 Å inwards and 0.03 Å outwards.", "A learned potential (PET-OMat) gave DFT its first guess, and found no other low minimum by pushing the atoms around this vacancy."]}, "run_times": {"this_property": ["The learned potential PET-OMat, relaxations of a supercell with a vacancy (87 atoms, 1 defect position): 71 s on 16 vCPUs (AMD EPYC).", "r²SCAN relaxation in a fixed cell, 2 runs (8 k-points): 86 s (88 atoms, 5 steps) and 2.0 min (87 atoms, 6 steps) on 16 vCPUs (AMD EPYC).", "r²SCAN single point, 5 runs: from 36 s (44 atoms, 144 k-points) to 5.7 min (87 atoms, 72 k-points) on 16 vCPUs (AMD EPYC), summing to 13 min.", "r²SCAN single point (44 atoms, 16 k-points): 33 s on 4 vCPUs (AMD EPYC).", "Together these used 4.7 vCPU-hours.", "Its runs, timed or not, include those on the perfect crystal, but not any shared ones behind its element's energy."]}}